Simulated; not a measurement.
{"formula": "TlAlSiO4", "space_group": "Pnma", "property": "point defect", "of": {"defect": "interstitial H"}, "method": {"name": "HSE06 supercell at one k-point, with the atoms held where r²SCAN left them after a search in PBEsol, and corrected for its size", "program": "VASP 6.6.1, with our DFT code for the band gap and the permittivities, and pydefect 0.10.1 for the correction", "known_error": "Hydrogen's levels were 0.09 eV from measured ones on average in eight semiconductors, though in wide gaps it came out deep where a shallow state is also seen."}, "notes": ["Charges from +1 to −1 were calculated, in a supercell of 56 atoms whose images lie 9.8 Å apart. There, at one mean-value k-point, away from Γ, VASP relaxed eleven defect structures with PBEsol, and then, with r²SCAN, the best at each charge that the defect held. A relaxation stops, often at its first step in the second functional, once it is predicted to gain under 4 meV more in the first or 8 meV in the second, and that gain is counted. One that runs out of steps may have up to 50 meV left. The size correction (after Kumagai and Oba) uses a static permittivity of 10 to 23 by axis.", "Only its likeliest places were calculated, so a lower one may have been missed. Only the nearest neighbours are listed, so longer bonds may be left out.", "In such a compound of Tl, HSE06's gap may be too wide as well as too narrow, and the levels' depths err with it.", "The remaining notes are on the crystal's structure and ground state.", "The gap in r²SCAN is typically 20 to 30% too narrow, by our tests.", "With spin–orbit coupling a gap in r²SCAN is usually too narrow, so it needn't be nearer the real one than the gap without."], "caution": "Some of these results are doubtful; see the notes after them.", "values": {"host_band_gap_eV": 4.82, "stable_charges": [1, -1], "transition_levels": [{"charges": "+1/-1", "above_valence_band_eV": 4.1, "below_conduction_band_eV": 0.72}]}, "structure": {"cell": {"a": 8.198, "b": 5.408, "c": 9.51}, "sites": [["Tl", "4c", 0.009, 0.25, 0.1834], ["Al", "4c", 0.3079, 0.25, 0.9124], ["Si", "4c", 0.2087, 0.25, 0.5731], ["O", "4c", 0.0148, 0.25, 0.562], ["O", "4c", 0.269, 0.25, 0.734], ["O", "8d", 0.2146, 0.5075, 0.9932]], "relaxed_in": "r²SCAN", "starting_structure": "a measured one from the Crystallography Open Database"}, "ground_state": {"method": "r²SCAN", "program": "our DFT code", "energy_above_hull_meV_per_atom": 0, "magnetic_order": "none"}, "notes_on_the_results": {"notes": ["VASP then ran HSE06 on three of the defect's structures and on the perfect cell, with the atoms held. Those are the states that were stable in r²SCAN or might become so, and the hybrid hasn't tested any other charge. The valence-band top is the perfect cell's highest level, moved by r²SCAN's step from its k-point to the true top, and the gap of 4.8 eV is HSE06's by our DFT code. These values leave out spin–orbit coupling, which narrows the ground state's gap by 0.22 eV.", "As the Fermi level rises through the gap, the defect's charge goes from +1 to −1. (+1/−1) lies 4.10 eV above the valence-band top and 0.72 eV below the conduction-band bottom. It takes more than one electron at once (negative U), and there the charge 0 lies 0.68 eV higher by a hydrogen-like estimate.", "Counting from the valence-band top, the study from r²SCAN's energies, in the same gap, has (+1/−1) at 4.00 eV.", "At a charge of +1, it has 2 O at 1.16 to 1.27 Å. At a charge of −1, it has 2 Tl at 2.06 Å.", "At a charge of −1 at least one starting structure didn't settle, or rearranged the whole cell, and is left out.", "The remaining notes are on the crystal's structure and ground state.", "The crystal's relaxation began in space group P2_1/c with 28 atoms in the primitive cell, and ended within 0.03 Å of the higher symmetry of space group Pnma.", "Learned potentials relaxed some other structures of this formula and put them higher, and DFT didn't calculate them, so one may still be lower."]}, "run_times": {"this_property": ["Our DFT code, r²SCAN single point (28 atoms, 24 k-points): 19 s on 4 vCPUs (Intel Xeon).", "Our DFT code, r²SCAN single point (28 atoms, 90 k-points): 19 s on 16 vCPUs (Intel Xeon).", "Our DFT code, HSE06 single point (28 atoms, 18 k-points): 2.0 min on 16 vCPUs (Intel Xeon).", "Our DFT code, r²SCAN single point with band energies (28 atoms, 54 k-points, bands at 4 k-points): 13 s on 16 vCPUs (Intel Xeon).", "Our DFT code, r²SCAN DFPT Γ-point phonons, permittivity and Born charges with their ground state (28 atoms, 24 k-points, further k-points of its own for the field's response): 62 s on 16 vCPUs (AMD EPYC).", "pydefect, finite-size charge corrections, 13 runs: 2 to 4 s each on 4 vCPUs, summing to 33 s.", "Its runs, timed or not, include those on the perfect crystal, and the semilocal search for the defect's structures."]}}